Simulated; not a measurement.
{"formula": "CaTiO3", "space_group": "I4/mcm", "property": "point defect", "of": {"defect": "O vacancy", "site": ["O", "8h", 0.1914, 0.6914, 0]}, "method": {"name": "r²SCAN supercell at one k-point, searched from several starting structures in PBEsol, corrected for its size, and set against HSE06's band edges", "program": "VASP 6.6.1, with our DFT code for the band edges and the permittivity, and pydefect 0.10.1 for the correction", "known_error": "Seven anion vacancies' levels were 0.6 eV from measured ones on average; formation energies were 0.5 eV off for Schottky and Frenkel pairs, nearly all in halides, and a like calculation of neutral oxygen vacancies was 0.8 eV off."}, "notes": ["The remaining notes are on the crystal's structure and ground state.", "The gap in r²SCAN is typically 20 to 30% too narrow, by our tests."], "caution": "Some of these results are doubtful; see the notes after them.", "values": {"stable_charges": null, "transition_levels": null, "formation_energy_with_fermi_level_at_valence_band_top_eV": null, "formation_energy_with_fermi_level_in_mid_gap_eV": null}, "structure": {"cell": {"a": 5.362, "c": 7.778}, "sites": [["Ca", "4b", 0, 0.5, 0.25], ["Ti", "4c", 0, 0, 0], ["O", "4a", 0, 0, 0.25], ["O", "8h", 0.1914, 0.6914, 0]], "relaxed_in": "r²SCAN", "starting_structure": "a calculated one from the Materials Project"}, "ground_state": {"method": "r²SCAN", "program": "our DFT code", "energy_above_hull_meV_per_atom": 18, "magnetic_order": "none"}, "notes_on_the_results": {"notes": ["By its imaginary polar vibration the perfect crystal would distort at 0 K, and these numbers are for the undistorted form.", "Charges from +2 to 0 were calculated, in a supercell of 80 atoms whose images lie 10.7 Å apart. There, at one mean-value k-point, away from Γ, VASP relaxed seven defect structures with PBEsol, and then, with r²SCAN, the best at each charge that the defect held. A relaxation stops, often at its first step in the second functional, once it is predicted to gain under 4 meV more in the first or 8 meV in the second, and that gain is counted. One that runs out of steps may have up to 50 meV left. The size correction (after Kumagai and Oba) uses a static permittivity taken as 153 to over 200 by axis. In our DFT code's perturbation theory with r²SCAN a polar vibration is imaginary, at 40i cm⁻¹, so the crystal has no static permittivity of its own, and that vibration is taken as real and very soft. Of two sites it is on the one that is lowest at a charge of +2, by 0.02 eV in PBEsol. Its other charges were started only there, and on another site its levels may differ.", "The band edges are HSE06's, by our DFT code, 3.8 eV apart. Aligned by the mean electrostatic potential, HSE06's valence-band top lies 0.67 eV below r²SCAN's, and its conduction-band bottom 0.44 eV above r²SCAN's, whose gap is 2.73 eV with the supercell's settings. Unless it is said below, a deep level stays put while those edges move, so its depth changes by that edge's shift.", "The defect's levels aren't settled, since the perfect crystal itself gains by the distortion that the defect sets off.", "What follows is what came out all the same, and none of it is settled. Started from the distortion around one of the defect's states, the perfect supercell falls by 0.78 eV in PBEsol, and each state's energy may hold a gain of that kind. As the Fermi level rises through the gap, the defect's charge goes from +2 to +1, then 0. (+2/+1) isn't settled: at a charge of +1, not every starting structure settled in the search for a distortion that traps its electron. (+1/0) isn't settled: at a charge of +1, not every starting structure settled in the search for a distortion that traps its electron. It isn't known whether the defect can turn negative.", "At a charge of +2, its 2 nearest Ti (at first 1.95 Å away) move about 0.15 Å outwards.", "Formation energy, not settled: −2.28 eV with the Fermi level in mid-gap (−6.12 eV at the valence-band top and 1.56 eV or less at the conduction-band bottom), under the conditions of growth that favour the defect most, with a chemical potential, counted from the element at 0 K, of −4.92 eV for O, in equilibrium with solid Ca₄Ti₃O₁₀ from the Materials Project and solid TiO from the Materials Project. Under the conditions that favour it least, it costs 3.82 eV more. Where the energy is below zero, the defect would form until it had moved the Fermi level.", "These further numbers aren't settled. At a charge of +1 the search for a trapped electron found one that is bound by 0.56 eV, but without the electron that structure relaxes in PBEsol to 0.55 eV below the counted one at +2. The distortion that traps the electron costs 0.84 eV, so that its light would peak at 2.45 eV. With a calculated band mass of 1 free-electron masses, a hydrogen-like model would bind the electron at a charge of +1 by under 0.01 eV.", "The remaining notes are on the crystal's structure and ground state.", "The crystal lies 18 meV per atom above another structure of this formula, a measured one (COD 1567488) in space group Pnma."]}, "run_times": {"this_property": ["Our DFT code, r²SCAN single point (10 atoms, 75 k-points): 3 s on 4 vCPUs (AMD EPYC 9R14).", "Our DFT code, HSE06 single point with band energies (10 atoms, 75 k-points, bands at 3 k-points): 24 s on 16 vCPUs (AMD EPYC).", "Our DFT code, r²SCAN single point with band energies (10 atoms, 6×6×6 k-mesh, bands at 4 k-points): 3 s on 4 vCPUs (AMD EPYC 9R45).", "Our DFT code, r²SCAN DFPT Γ-point phonons, permittivity and Born charges with their ground state (10 atoms, 5×5×5 k-mesh, further k-points of its own for the field's response): 30 s on 4 vCPUs (Intel Xeon 6975P-C).", "pydefect, finite-size charge corrections, 8 runs: 2 to 3 s each on 4 vCPUs, summing to 19 s.", "Its runs, timed or not, include those on the perfect crystal, and any on an element, but not those behind its hull of competing phases."]}}